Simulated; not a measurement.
{"formula": "Ru3Al2Si3", "space_group": "P-1", "property": "point defect", "of": {"defect": "Ru vacancy", "site": ["Ru", "2i", 0.3683, 0.0269, 0.2343]}, "method": {"name": "HSE06 supercell at one k-point, with the atoms held where r²SCAN left them after a search in PBEsol, and corrected for its size", "program": "VASP 6.6.1, with our DFT code for the band gap and the permittivities, and pydefect 0.10.1 for the correction"}, "notes": ["Charges from +2 to −2 were calculated, in a supercell of 80 atoms whose images lie 10.5 Å apart. There, at one mean-value k-point, away from Γ, VASP relaxed 44 defect structures with PBEsol, and then, with r²SCAN, the best at each charge that the defect held. A relaxation stops, often at its first step in the second functional, once it is predicted to gain under 4 meV more in the first or 8 meV in the second, and that gain is counted. One that runs out of steps may have up to 50 meV left. The size correction (after Kumagai and Oba) uses a static permittivity of 35 to 43 by axis, from our DFT code's perturbation theory with r²SCAN. That functional gives this crystal a direct gap of only 0.19 eV, so the permittivity is a rough one, from a coarse k-mesh that avoids the points of high symmetry. Of three sites it is on the one that is lowest at a charge of −2, by 0.24 and 0.40 eV in PBEsol. Its other charges were started only there, and on another site its levels may differ.", "At a charge of 0 or above, the vacancy's holes can bond the anions around it in many ways. So further starting structures brought those anions together, or moved one towards the empty site. The most promising new structures, if any, were also relaxed in r²SCAN, and count where it finds them clearly lower. A still lower one isn't ruled out.", "The remaining notes are on the crystal's structure and ground state.", "In an intermetallic compound, boride, carbide or silicide of a transition metal, the gap in r²SCAN can be too wide as well as too narrow."], "caution": "Some of these results are doubtful; see the notes after them.", "structure": {"cell": {"a": 4.756, "b": 6.635, "c": 7.817, "alpha": 102.7, "beta": 106.35, "gamma": 100.59}, "sites": [["Ru", "2i", 0.0399, 0.2886, 0.4217], ["Ru", "2i", 0.1372, 0.32, 0.0571], ["Ru", "2i", 0.3683, 0.0269, 0.2343], ["Al", "2i", 0.048, 0.643, 0.2681], ["Al", "2i", 0.4219, 0.6749, 0.0592], ["Si", "2i", 0.1891, 0.9771, 0.8884], ["Si", "2i", 0.2657, 0.0253, 0.5227], ["Si", "2i", 0.4589, 0.5848, 0.6484]], "relaxed_in": "r²SCAN", "starting_structure": "a guess, made by putting other elements into another crystal's structure, and relaxing or resizing it with learned potentials"}, "values": {"host_band_gap_eV": 0.6, "stable_charges": null, "transition_levels": [{"charges": "0/-2", "above_valence_band_eV": null, "below_conduction_band_eV": null}]}, "ground_state": {"method": "r²SCAN", "program": "our DFT code", "energy_above_hull_meV_per_atom": 0, "magnetic_order": "none"}, "notes_on_the_results": {"notes": ["VASP then ran HSE06 on three of the defect's structures and on the perfect cell, with the atoms held. Those are the states that were stable in r²SCAN or might become so, and the hybrid hasn't tested any other charge. The valence-band top is the perfect cell's highest level, moved by r²SCAN's step from its k-point to the true top, and the gap of 0.6 eV is HSE06's by our DFT code.", "A carrier that is widely spread in r²SCAN isn't shown to be localised in the hybrid. In so small a cell its exchange with itself and the size correction then make its level too deep, so that isn't settled. In our tests such acceptors came out 0.15 to 0.35 eV deeper than measured.", "As the Fermi level rises through the gap, the defect's charge seems to go from 0 to −2. (0/−2) isn't settled, and came out 0.02 eV above the valence-band top and 0.58 eV below the conduction-band bottom. It takes more than one electron at once, but there the charge −1 lies 0.01 eV higher, so near that a negative U isn't shown. No positive state was found to be stable in the gap.", "Counting from the valence-band top, the study from r²SCAN's energies, in the same gap, has (0/−1) shallow, under 0.01 eV from the valence-band top by a hydrogen-like model; (−1/−2) shallow, under 0.01 eV from the valence-band top by a hydrogen-like model.", "At a charge of −2, its 6 nearest Si (at first 2.33 to 2.55 Å away) move by up to 0.1 Å outwards and 0.4 Å inwards, its 2 nearest Al (at first 2.53 to 2.82 Å away) move about 0.05 Å inwards, and its nearest Ru (at first 2.83 Å away) moves by under 0.05 Å on average. At a charge of 0, its 6 nearest Si (at first 2.33 to 2.55 Å away) move by up to 0.1 Å outwards and 0.2 Å inwards, its 2 nearest Al (at first 2.53 to 2.82 Å away) move by up to 0.1 Å outwards and 0.1 Å inwards, and its nearest Ru (at first 2.83 Å away) moves by under 0.05 Å on average."], "on_the_method": {"known_error": "This sort of defect wasn't checked systematically, but donors' levels deeper than 0.1 eV were 0.3 eV from measured ones on average, and anion vacancies' 0.5 eV."}}, "run_times": {"this_property": ["Our DFT code, r²SCAN single point (16 atoms, 45 k-points): 10 s on 4 vCPUs (AMD EPYC).", "Our DFT code, HSE06 single point with band energies, 2 runs (16 atoms, 72 k-points): 4.1 min (bands at 5 k-points) and 4.9 min (bands at 7 k-points) on 16 vCPUs (AMD EPYC).", "Our DFT code, r²SCAN single point with band energies (16 atoms, 96 k-points, bands at 4 k-points): 7 s on 16 vCPUs (AMD EPYC).", "Our DFT code, r²SCAN DFPT permittivity and Born charges with their ground state (16 atoms, 45 k-points): 2.4 min on 16 vCPUs (AMD EPYC).", "Our DFT code, r²SCAN DFPT Γ-point phonons with their ground state (16 atoms, 45 k-points): 44 s on 16 vCPUs (AMD EPYC).", "pydefect, finite-size charge corrections, 31 runs: 2 to 4 s each on 4 vCPUs (AMD EPYC), summing to 87 s.", "Its runs, timed or not, include those on the perfect crystal, and the semilocal search for the defect's structures."]}}